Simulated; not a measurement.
{"series": "A molecule breaks one of a surface atom's bonds (the proton's relay: none; the surface: Si(100)-(2×1), with one Br on each dimer atom; the site: 1; the bond: to Br; the atom's end groups: Br; the atom's bonds to the solid: 3)", "what_changes": "the etchant", "about": "These values are gathered from the members' own records, and the series may have further members that aren't given here. A pair of members is compared in the methods that have both. The methods disagree on it if two put it in opposite orders, each by more than any stated margin, and it's otherwise too close to tell if one is within that margin. Signs are counted likewise. A percentage is null where the mean size is within the margin. Agreement between methods doesn't show that they're right.", "quantities": [{"quantity": "the barrier from the lowest earlier minimum on the surface to the saddle, in eV", "methods_and_checks": ["Plane-wave PAW DFT on slabs in VASP 6.6.1, with no zero-point terms. A learned potential proposed the structures, r²SCAN+rVV10 converged them, and any other method is a single point on those. Where 17 saddles from the same search were set against experiments, mostly for small molecules on silicon and metals, r²SCAN+rVV10's energy from the gas was off by 0.38 eV on average (70% of their mean size), and too low in 16. Against seven measured activation energies of eliminations from silanes, halodisilanes and germanes in the gas, r²SCAN+rVV10 with zero-point terms was off by 0.18 eV on average (8%), and missed our mark on the changes between like reactions (0.28 eV off, or about 100% of their mean size). On those molecules ωB97M-V (7%) and CCSD(T) (5%) met our marks. The highest step of one atom's removal didn't predict the measured activation energies of eight whole etches of Si and SiO₂, and missed our mark. Three of those, all by halogens or their atoms, had a stage for which no path to a stable product was found, and the other five were off by 0.8 eV on average (about 80%). These checks, and any counts of repeated searches, are from calculations in our DFT code, another code. The quickest 26 of 28 steps that were searched afresh in both codes had the same sort of outcome, though in one a search found only a part of the path. Their r²SCAN+rVV10 barriers and other energies differed by a mean 0.018 eV (under 2%), and by at most 0.05 eV but for two reaction energies (0.13 and 0.28 eV), whose searches probably found different products. The other 2 weren't compared. RPBE has no dispersion term, so can put a state that dispersion binds, as it does a large adsorbed molecule, far too high. The methods' agreement is therefore also counted without it. A value “on a cluster” is a hybrid's on the slab, corrected to the named method on a cluster that is cut from it, and so isn't independent of that hybrid's."], "members": [{"member": "HF", "r²SCAN+rVV10": 1.15, "CCSD(T) on a cluster": 1.39, "HSE06-D3(BJ)": 1.26, "rev-vdW-DF2": 1.01, "RPBE": 0.96, "ωB97M-V on a cluster": 1.29}, {"member": "H₂O", "note": "Only a later part of the step has a saddle."}, {"member": "MeOH", "r²SCAN+rVV10": 0.89, "CCSD(T) on a cluster": 0.89, "HSE06-D3(BJ)": 0.94, "rev-vdW-DF2": 0.84, "RPBE": 1.73, "ωB97M-V on a cluster": 0.91}, {"member": "NH₃", "r²SCAN+rVV10": 0.44, "HSE06-D3(BJ)": 0.53, "rev-vdW-DF2": 0.42, "RPBE": 0.85, "ωB97M-V on a cluster": 0.65}], "agreement": {"margin": 0.03, "all methods but CCSD(T) on a cluster and RPBE and ωB97M-V on a cluster": {"on_each_member's_sign": {"agree": 3, "disagree": 0}, "on_each_pair's_order": {"agree": 3, "disagree": 0}}, "all methods": {"on_each_member's_sign": {"agree": 3, "disagree": 0}, "on_each_pair's_order": {"agree": 2, "disagree": 1}}, "HSE06-D3(BJ) against r²SCAN+rVV10": {"on_each_member's_sign": {"agree": 3, "disagree": 0}, "on_each_pair's_order": {"agree": 3, "disagree": 0}, "mean_difference": 0.0833, "mean_absolute_difference_as_percent_of_the_mean_size": 10.1, "mean_absolute_difference_in_changes_between_members_as_percent_of_their_mean_size": 8.5}, "rev-vdW-DF2 against r²SCAN+rVV10": {"on_each_member's_sign": {"agree": 3, "disagree": 0}, "on_each_pair's_order": {"agree": 3, "disagree": 0}, "mean_difference": -0.07, "mean_absolute_difference_as_percent_of_the_mean_size": 8.5, "mean_absolute_difference_in_changes_between_members_as_percent_of_their_mean_size": 16.9}, "RPBE against r²SCAN+rVV10": {"on_each_member's_sign": {"agree": 3, "disagree": 0}, "on_each_pair's_order": {"agree": 2, "disagree": 1}, "mean_difference": 0.353, "mean_absolute_difference_as_percent_of_the_mean_size": 58.1, "mean_absolute_difference_in_changes_between_members_as_percent_of_their_mean_size": 145.1}, "ωB97M-V on a cluster against r²SCAN+rVV10": {"on_each_member's_sign": {"agree": 3, "disagree": 0}, "on_each_pair's_order": {"agree": 3, "disagree": 0}, "mean_difference": 0.123, "mean_absolute_difference_as_percent_of_the_mean_size": 14.9, "mean_absolute_difference_in_changes_between_members_as_percent_of_their_mean_size": 26.8}, "CCSD(T) on a cluster against r²SCAN+rVV10": {"on_each_member's_sign": {"agree": 2, "disagree": 0}, "on_each_pair's_order": {"agree": 1, "disagree": 0}, "mean_difference": 0.12, "mean_absolute_difference_as_percent_of_the_mean_size": 11.8, "mean_absolute_difference_in_changes_between_members_as_percent_of_their_mean_size": 92.3}}}, {"quantity": "the largest rise on the whole way from the reactants to the products, any desorption included, in eV", "methods_and_checks": ["Plane-wave PAW DFT on slabs in VASP 6.6.1, with no zero-point terms. A learned potential proposed the structures, r²SCAN+rVV10 converged them, and any other method is a single point on those. Where 17 saddles from the same search were set against experiments, mostly for small molecules on silicon and metals, r²SCAN+rVV10's energy from the gas was off by 0.38 eV on average (70% of their mean size), and too low in 16. Against seven measured activation energies of eliminations from silanes, halodisilanes and germanes in the gas, r²SCAN+rVV10 with zero-point terms was off by 0.18 eV on average (8%), and missed our mark on the changes between like reactions (0.28 eV off, or about 100% of their mean size). On those molecules ωB97M-V (7%) and CCSD(T) (5%) met our marks. The highest step of one atom's removal didn't predict the measured activation energies of eight whole etches of Si and SiO₂, and missed our mark. Three of those, all by halogens or their atoms, had a stage for which no path to a stable product was found, and the other five were off by 0.8 eV on average (about 80%). These checks, and any counts of repeated searches, are from calculations in our DFT code, another code. The quickest 26 of 28 steps that were searched afresh in both codes had the same sort of outcome, though in one a search found only a part of the path. Their r²SCAN+rVV10 barriers and other energies differed by a mean 0.018 eV (under 2%), and by at most 0.05 eV but for two reaction energies (0.13 and 0.28 eV), whose searches probably found different products. The other 2 weren't compared. RPBE has no dispersion term, so can put a state that dispersion binds, as it does a large adsorbed molecule, far too high. The methods' agreement is therefore also counted without it. A value “on a cluster” is a hybrid's on the slab, corrected to the named method on a cluster that is cut from it, and so isn't independent of that hybrid's."], "members": [{"member": "HF", "r²SCAN+rVV10": 1.15, "CCSD(T) on a cluster": 1.39, "HSE06-D3(BJ)": 1.26, "rev-vdW-DF2": 1.01, "RPBE": 1.29, "ωB97M-V on a cluster": 1.29}, {"member": "H₂O", "note": "Only a later part of the step has a saddle."}, {"member": "MeOH", "r²SCAN+rVV10": 0.89, "CCSD(T) on a cluster": 0.89, "HSE06-D3(BJ)": 0.94, "rev-vdW-DF2": 0.84, "RPBE": 1.8, "ωB97M-V on a cluster": 0.91}, {"member": "NH₃", "r²SCAN+rVV10": 0.59, "HSE06-D3(BJ)": 0.68, "rev-vdW-DF2": 0.59, "RPBE": 0.92, "ωB97M-V on a cluster": 0.65}], "agreement": {"margin": 0.03, "all methods but CCSD(T) on a cluster and RPBE and ωB97M-V on a cluster": {"on_each_member's_sign": {"agree": 3, "disagree": 0}, "on_each_pair's_order": {"agree": 3, "disagree": 0}}, "all methods": {"on_each_member's_sign": {"agree": 3, "disagree": 0}, "on_each_pair's_order": {"agree": 2, "disagree": 1}}, "HSE06-D3(BJ) against r²SCAN+rVV10": {"on_each_member's_sign": {"agree": 3, "disagree": 0}, "on_each_pair's_order": {"agree": 3, "disagree": 0}, "mean_difference": 0.0833, "mean_absolute_difference_as_percent_of_the_mean_size": 9.5, "mean_absolute_difference_in_changes_between_members_as_percent_of_their_mean_size": 10.7}, "rev-vdW-DF2 against r²SCAN+rVV10": {"on_each_member's_sign": {"agree": 3, "disagree": 0}, "on_each_pair's_order": {"agree": 3, "disagree": 0}, "mean_difference": -0.0633, "mean_absolute_difference_as_percent_of_the_mean_size": 7.2, "mean_absolute_difference_in_changes_between_members_as_percent_of_their_mean_size": 25.0}, "RPBE against r²SCAN+rVV10": {"on_each_member's_sign": {"agree": 3, "disagree": 0}, "on_each_pair's_order": {"agree": 2, "disagree": 1}, "mean_difference": 0.46, "mean_absolute_difference_as_percent_of_the_mean_size": 52.5, "mean_absolute_difference_in_changes_between_members_as_percent_of_their_mean_size": 137.5}, "ωB97M-V on a cluster against r²SCAN+rVV10": {"on_each_member's_sign": {"agree": 3, "disagree": 0}, "on_each_pair's_order": {"agree": 3, "disagree": 0}, "mean_difference": 0.0733, "mean_absolute_difference_as_percent_of_the_mean_size": 8.4, "mean_absolute_difference_in_changes_between_members_as_percent_of_their_mean_size": 21.4}, "CCSD(T) on a cluster against r²SCAN+rVV10": {"on_each_member's_sign": {"agree": 2, "disagree": 0}, "on_each_pair's_order": {"agree": 1, "disagree": 0}, "mean_difference": 0.12, "mean_absolute_difference_as_percent_of_the_mean_size": 11.8, "mean_absolute_difference_in_changes_between_members_as_percent_of_their_mean_size": 92.3}}}, {"quantity": "the saddle's energy from the gas, in eV", "methods_and_checks": ["Plane-wave PAW DFT on slabs in VASP 6.6.1, with no zero-point terms. A learned potential proposed the structures, r²SCAN+rVV10 converged them, and any other method is a single point on those. Where 17 saddles from the same search were set against experiments, mostly for small molecules on silicon and metals, r²SCAN+rVV10's energy from the gas was off by 0.38 eV on average (70% of their mean size), and too low in 16. Against seven measured activation energies of eliminations from silanes, halodisilanes and germanes in the gas, r²SCAN+rVV10 with zero-point terms was off by 0.18 eV on average (8%), and missed our mark on the changes between like reactions (0.28 eV off, or about 100% of their mean size). On those molecules ωB97M-V (7%) and CCSD(T) (5%) met our marks. The highest step of one atom's removal didn't predict the measured activation energies of eight whole etches of Si and SiO₂, and missed our mark. Three of those, all by halogens or their atoms, had a stage for which no path to a stable product was found, and the other five were off by 0.8 eV on average (about 80%). These checks, and any counts of repeated searches, are from calculations in our DFT code, another code. The quickest 26 of 28 steps that were searched afresh in both codes had the same sort of outcome, though in one a search found only a part of the path. Their r²SCAN+rVV10 barriers and other energies differed by a mean 0.018 eV (under 2%), and by at most 0.05 eV but for two reaction energies (0.13 and 0.28 eV), whose searches probably found different products. The other 2 weren't compared. RPBE has no dispersion term, so can put a state that dispersion binds, as it does a large adsorbed molecule, far too high. The methods' agreement is therefore also counted without it. A value “on a cluster” is a hybrid's on the slab, corrected to the named method on a cluster that is cut from it, and so isn't independent of that hybrid's."], "members": [{"member": "HF", "r²SCAN+rVV10": 0.9, "CCSD(T) on a cluster": 1.3, "HSE06-D3(BJ)": 1.14, "rev-vdW-DF2": 0.83, "RPBE": 1.29, "ωB97M-V on a cluster": 1.15}, {"member": "H₂O", "note": "Only a later part of the step has a saddle."}, {"member": "MeOH", "r²SCAN+rVV10": 0.65, "CCSD(T) on a cluster": 0.68, "HSE06-D3(BJ)": 0.72, "rev-vdW-DF2": 0.63, "RPBE": 1.8, "ωB97M-V on a cluster": 0.7}, {"member": "NH₃", "r²SCAN+rVV10": 0.24, "HSE06-D3(BJ)": 0.36, "rev-vdW-DF2": 0.25, "RPBE": 0.92, "ωB97M-V on a cluster": 0.49}], "agreement": {"margin": 0.03, "all methods but CCSD(T) on a cluster and RPBE and ωB97M-V on a cluster": {"on_each_member's_sign": {"agree": 3, "disagree": 0}, "on_each_pair's_order": {"agree": 3, "disagree": 0}}, "all methods": {"on_each_member's_sign": {"agree": 3, "disagree": 0}, "on_each_pair's_order": {"agree": 2, "disagree": 1}}, "HSE06-D3(BJ) against r²SCAN+rVV10": {"on_each_member's_sign": {"agree": 3, "disagree": 0}, "on_each_pair's_order": {"agree": 3, "disagree": 0}, "mean_difference": 0.143, "mean_absolute_difference_as_percent_of_the_mean_size": 24.0, "mean_absolute_difference_in_changes_between_members_as_percent_of_their_mean_size": 25.8}, "rev-vdW-DF2 against r²SCAN+rVV10": {"on_each_member's_sign": {"agree": 3, "disagree": 0}, "on_each_pair's_order": {"agree": 3, "disagree": 0}, "mean_difference": -0.0267, "mean_absolute_difference_as_percent_of_the_mean_size": 5.6, "mean_absolute_difference_in_changes_between_members_as_percent_of_their_mean_size": 12.1}, "RPBE against r²SCAN+rVV10": {"on_each_member's_sign": {"agree": 3, "disagree": 0}, "on_each_pair's_order": {"agree": 2, "disagree": 1}, "mean_difference": 0.74, "mean_absolute_difference_as_percent_of_the_mean_size": 124.0, "mean_absolute_difference_in_changes_between_members_as_percent_of_their_mean_size": 115.2}, "ωB97M-V on a cluster against r²SCAN+rVV10": {"on_each_member's_sign": {"agree": 3, "disagree": 0}, "on_each_pair's_order": {"agree": 3, "disagree": 0}, "mean_difference": 0.183, "mean_absolute_difference_as_percent_of_the_mean_size": 30.7, "mean_absolute_difference_in_changes_between_members_as_percent_of_their_mean_size": 30.3}, "CCSD(T) on a cluster against r²SCAN+rVV10": {"on_each_member's_sign": {"agree": 2, "disagree": 0}, "on_each_pair's_order": {"agree": 1, "disagree": 0}, "mean_difference": 0.215, "mean_absolute_difference_as_percent_of_the_mean_size": 27.7, "mean_absolute_difference_in_changes_between_members_as_percent_of_their_mean_size": 148.0}}}, {"quantity": "the adsorption energy, in eV", "methods_and_checks": ["Plane-wave PAW DFT on slabs in VASP 6.6.1, with no zero-point terms. A learned potential proposed the structures, r²SCAN+rVV10 converged them, and any other method is a single point on those. Where 17 saddles from the same search were set against experiments, mostly for small molecules on silicon and metals, r²SCAN+rVV10's energy from the gas was off by 0.38 eV on average (70% of their mean size), and too low in 16. Against seven measured activation energies of eliminations from silanes, halodisilanes and germanes in the gas, r²SCAN+rVV10 with zero-point terms was off by 0.18 eV on average (8%), and missed our mark on the changes between like reactions (0.28 eV off, or about 100% of their mean size). On those molecules ωB97M-V (7%) and CCSD(T) (5%) met our marks. The highest step of one atom's removal didn't predict the measured activation energies of eight whole etches of Si and SiO₂, and missed our mark. Three of those, all by halogens or their atoms, had a stage for which no path to a stable product was found, and the other five were off by 0.8 eV on average (about 80%). These checks, and any counts of repeated searches, are from calculations in our DFT code, another code. The quickest 26 of 28 steps that were searched afresh in both codes had the same sort of outcome, though in one a search found only a part of the path. Their r²SCAN+rVV10 barriers and other energies differed by a mean 0.018 eV (under 2%), and by at most 0.05 eV but for two reaction energies (0.13 and 0.28 eV), whose searches probably found different products. The other 2 weren't compared. RPBE has no dispersion term, so can put a state that dispersion binds, as it does a large adsorbed molecule, far too high. The methods' agreement is therefore also counted without it. A value “on a cluster” is a hybrid's on the slab, corrected to the named method on a cluster that is cut from it, and so isn't independent of that hybrid's."], "members": [{"member": "HF", "r²SCAN+rVV10": -0.25, "CCSD(T) on a cluster": -0.09, "HSE06-D3(BJ)": -0.13, "rev-vdW-DF2": -0.18, "RPBE": 0.34, "ωB97M-V on a cluster": -0.14}, {"member": "H₂O", "note": "Its own record lists a doubt. Its path starts with one bond already parted, for which no saddle was located.", "r²SCAN+rVV10": -0.31, "CCSD(T) on a cluster": -0.23, "HSE06-D3(BJ)": -0.25, "rev-vdW-DF2": -0.26, "RPBE": 0.41, "ωB97M-V on a cluster": -0.27}, {"member": "MeOH", "r²SCAN+rVV10": -0.24, "CCSD(T) on a cluster": -0.21, "HSE06-D3(BJ)": -0.22, "rev-vdW-DF2": -0.21, "RPBE": 0.07, "ωB97M-V on a cluster": -0.21}, {"member": "NH₃", "r²SCAN+rVV10": -0.2, "HSE06-D3(BJ)": -0.17, "rev-vdW-DF2": -0.17, "RPBE": 0.06, "ωB97M-V on a cluster": -0.17}], "agreement": {"margin": 0.03, "all methods but CCSD(T) on a cluster and RPBE and ωB97M-V on a cluster": {"on_each_member's_sign": {"agree": 4, "disagree": 0}, "on_each_pair's_order": {"agree": 3, "disagree": 1, "too_close_to_tell": 2}}, "all methods": {"on_each_member's_sign": {"agree": 0, "disagree": 4}, "on_each_pair's_order": {"agree": 0, "disagree": 4, "too_close_to_tell": 2}}, "HSE06-D3(BJ) against r²SCAN+rVV10": {"on_each_member's_sign": {"agree": 4, "disagree": 0}, "on_each_pair's_order": {"agree": 3, "disagree": 1, "too_close_to_tell": 2}, "mean_difference": 0.0575, "mean_absolute_difference_as_percent_of_the_mean_size": 23.0, "mean_absolute_difference_in_changes_between_members_as_percent_of_their_mean_size": 97.1}, "rev-vdW-DF2 against r²SCAN+rVV10": {"on_each_member's_sign": {"agree": 4, "disagree": 0}, "on_each_pair's_order": {"agree": 4, "disagree": 0, "too_close_to_tell": 2}, "mean_difference": 0.045, "mean_absolute_difference_as_percent_of_the_mean_size": 18.0, "mean_absolute_difference_in_changes_between_members_as_percent_of_their_mean_size": 41.2}, "RPBE against r²SCAN+rVV10": {"on_each_member's_sign": {"agree": 0, "disagree": 4}, "on_each_pair's_order": {"agree": 0, "disagree": 4, "too_close_to_tell": 2}, "mean_difference": 0.47, "mean_absolute_difference_as_percent_of_the_mean_size": 188.0, "mean_absolute_difference_in_changes_between_members_as_percent_of_their_mean_size": 488.2}, "ωB97M-V on a cluster against r²SCAN+rVV10": {"on_each_member's_sign": {"agree": 4, "disagree": 0}, "on_each_pair's_order": {"agree": 4, "disagree": 0, "too_close_to_tell": 2}, "mean_difference": 0.0525, "mean_absolute_difference_as_percent_of_the_mean_size": 21.0, "mean_absolute_difference_in_changes_between_members_as_percent_of_their_mean_size": 73.5}, "CCSD(T) on a cluster against r²SCAN+rVV10": {"on_each_member's_sign": {"agree": 3, "disagree": 0}, "on_each_pair's_order": {"agree": 1, "disagree": 0, "too_close_to_tell": 2}, "mean_difference": 0.09, "mean_absolute_difference_as_percent_of_the_mean_size": 33.8, "mean_absolute_difference_in_changes_between_members_as_percent_of_their_mean_size": 185.7}}}, {"quantity": "the reaction energy, in eV", "methods_and_checks": ["Plane-wave PAW DFT on slabs in VASP 6.6.1, with no zero-point terms. A learned potential proposed the structures, r²SCAN+rVV10 converged them, and any other method is a single point on those. Where 17 saddles from the same search were set against experiments, mostly for small molecules on silicon and metals, r²SCAN+rVV10's energy from the gas was off by 0.38 eV on average (70% of their mean size), and too low in 16. Against seven measured activation energies of eliminations from silanes, halodisilanes and germanes in the gas, r²SCAN+rVV10 with zero-point terms was off by 0.18 eV on average (8%), and missed our mark on the changes between like reactions (0.28 eV off, or about 100% of their mean size). On those molecules ωB97M-V (7%) and CCSD(T) (5%) met our marks. The highest step of one atom's removal didn't predict the measured activation energies of eight whole etches of Si and SiO₂, and missed our mark. Three of those, all by halogens or their atoms, had a stage for which no path to a stable product was found, and the other five were off by 0.8 eV on average (about 80%). These checks, and any counts of repeated searches, are from calculations in our DFT code, another code. The quickest 26 of 28 steps that were searched afresh in both codes had the same sort of outcome, though in one a search found only a part of the path. Their r²SCAN+rVV10 barriers and other energies differed by a mean 0.018 eV (under 2%), and by at most 0.05 eV but for two reaction energies (0.13 and 0.28 eV), whose searches probably found different products. The other 2 weren't compared. RPBE has no dispersion term, so can put a state that dispersion binds, as it does a large adsorbed molecule, far too high. The methods' agreement is therefore also counted without it. A value “on a cluster” is a hybrid's on the slab, corrected to the named method on a cluster that is cut from it, and so isn't independent of that hybrid's."], "members": [{"member": "HF", "r²SCAN+rVV10": -0.17, "CCSD(T) on a cluster": -0.05, "HSE06-D3(BJ)": 0.07, "rev-vdW-DF2": -0.08, "RPBE": -0.39, "ωB97M-V on a cluster": -0.06}, {"member": "H₂O", "note": "Its own record lists a doubt.", "r²SCAN+rVV10": 0.1, "CCSD(T) on a cluster": 0.2, "HSE06-D3(BJ)": 0.3, "rev-vdW-DF2": 0.16, "RPBE": -0.02, "ωB97M-V on a cluster": 0.2}, {"member": "MeOH", "r²SCAN+rVV10": 0.08, "CCSD(T) on a cluster": 0.13, "HSE06-D3(BJ)": 0.25, "rev-vdW-DF2": 0.11, "RPBE": 0.18, "ωB97M-V on a cluster": 0.15}, {"member": "NH₃", "r²SCAN+rVV10": 0.4, "HSE06-D3(BJ)": 0.51, "rev-vdW-DF2": 0.42, "RPBE": 0.34, "ωB97M-V on a cluster": 0.43}], "agreement": {"margin": 0.03, "all methods but CCSD(T) on a cluster and RPBE and ωB97M-V on a cluster": {"on_each_member's_sign": {"agree": 3, "disagree": 1}, "on_each_pair's_order": {"agree": 5, "disagree": 0, "too_close_to_tell": 1}}, "all methods": {"on_each_member's_sign": {"agree": 2, "disagree": 1, "too_close_to_tell": 1}, "on_each_pair's_order": {"agree": 5, "disagree": 1}}, "HSE06-D3(BJ) against r²SCAN+rVV10": {"on_each_member's_sign": {"agree": 3, "disagree": 1}, "on_each_pair's_order": {"agree": 5, "disagree": 0, "too_close_to_tell": 1}, "mean_difference": 0.18, "mean_absolute_difference_as_percent_of_the_mean_size": 96.0, "mean_absolute_difference_in_changes_between_members_as_percent_of_their_mean_size": 24.3}, "rev-vdW-DF2 against r²SCAN+rVV10": {"on_each_member's_sign": {"agree": 4, "disagree": 0}, "on_each_pair's_order": {"agree": 5, "disagree": 0, "too_close_to_tell": 1}, "mean_difference": 0.05, "mean_absolute_difference_as_percent_of_the_mean_size": 26.7, "mean_absolute_difference_in_changes_between_members_as_percent_of_their_mean_size": 13.9}, "RPBE against r²SCAN+rVV10": {"on_each_member's_sign": {"agree": 3, "disagree": 0, "too_close_to_tell": 1}, "on_each_pair's_order": {"agree": 5, "disagree": 0, "too_close_to_tell": 1}, "mean_difference": -0.075, "mean_absolute_difference_as_percent_of_the_mean_size": 66.7, "mean_absolute_difference_in_changes_between_members_as_percent_of_their_mean_size": 59.0}, "ωB97M-V on a cluster against r²SCAN+rVV10": {"on_each_member's_sign": {"agree": 4, "disagree": 0}, "on_each_pair's_order": {"agree": 5, "disagree": 0, "too_close_to_tell": 1}, "mean_difference": 0.0775, "mean_absolute_difference_as_percent_of_the_mean_size": 41.3, "mean_absolute_difference_in_changes_between_members_as_percent_of_their_mean_size": 15.6}, "CCSD(T) on a cluster against r²SCAN+rVV10": {"on_each_member's_sign": {"agree": 3, "disagree": 0}, "on_each_pair's_order": {"agree": 2, "disagree": 0, "too_close_to_tell": 1}, "mean_difference": 0.09, "mean_absolute_difference_as_percent_of_the_mean_size": 77.1, "mean_absolute_difference_in_changes_between_members_as_percent_of_their_mean_size": 25.9}}}]}